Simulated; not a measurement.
{"formula": "Mg2Mo3O8", "space_group": "P6_3mc", "property": "Bader charges", "method": {"name": "r²SCAN+U (U = 2.7 eV on Mo), with Bader's analysis of the density", "program": "our DFT code", "known_error": "In our tests on over 100 crystals, our DFT code's and VASP's mean charges of an element differed by 0.01 e in the median, and by about 0.3 e at most, in perchlorates, where our DFT code's match a calculation with all the electrons."}, "notes": ["Sites are numbered by element in the order of the structure's list, and are given only where an element's atoms differ by 0.05 e or more.", "A Bader charge is not an oxidation state: in a salt it's usually smaller, and in an alloy it also counts how the atoms share the space.", "Our own script averages the atoms' charges, and gives any maximum of the density on a bond between two like atoms of a non-metal or metalloid to those atoms.", "The remaining notes are on the crystal's structure and ground state.", "In our tests on oxides, the gap in r²SCAN with a U missed measured ones by 0.5 eV on average, and was about as often too wide as too narrow.", "A U works against bonds between atoms of Mo or W, and favours moments in their place: in our tests with r²SCAN, it removed the pairs of MoO₂'s measured structure, and took the real La₂Mo₂O₇ from 9 to 67 meV per atom above the hull. This crystal has such bonds, so its energy above the hull is probably too high."], "values": {"mean_charges_e": {"Mg": 1.76, "Mo": 2.16, "O": -1.25}, "charges_of_unlike_sites_e": {"O1": -1.02, "O2": -1.34, "O3": -1.15, "O4": -1.39}, "mean_basin_volumes_Å3": {"Mg": 4.9, "Mo": 9.9, "O": 12.9}}, "structure": {"cell": {"a": 5.764, "c": 9.909}, "sites": [["Mg", "2b", "1/3", "2/3", 0], ["Mg", "2b", "1/3", "2/3", 0.4347], ["Mo", "6c", 0.1456, 0.8544, 0.6964], ["O", "2a", 0, 0, 0.0532], ["O", "2b", "1/3", "2/3", 0.8021], ["O", "6c", 0.1678, 0.8322, 0.3129], ["O", "6c", 0.4873, 0.5127, 0.5801]], "relaxed_in": "r²SCAN+U (U = 2.7 eV on Mo)", "starting_structure": "a measured one from the Crystallography Open Database"}, "ground_state": {"method": "r²SCAN+U", "program": "our DFT code", "energy_above_hull_meV_per_atom": 68, "magnetic_order": "none"}, "run_times": {"this_property": ["Our DFT code, r²SCAN+U single point with Bader charges (26 atoms, 196 k-points): 47 s on 4 vCPUs (AMD EPYC)."]}}